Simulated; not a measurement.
{"material": "amorphous Hf₇₇Al₁₅Zr₈ oxynitride with 22% N", "nominal_atomic_percent": {"Al": 5.49, "Hf": 28.16, "N": 13.95, "O": 49.47, "Zr": 2.93}, "how_its_cells_were_made": "The learned potential PET-MAD-S 1.6 cooled 6 melts of about 99 atoms (starting temperature 4300 to 4500 K) at 94 to 99 K/ps, with its pressure corrected to DFT's, to 45% of their starting temperature, and then to 300 K in a few ps. VASP, in r²SCAN+rVV10 without spin, then relaxed each glass's atoms and volume at 0 K. Springs kept the hot anions from pairing. So fast a quench leaves more disorder than a real glass has, and the composition may really crystallise or unmix.", "cell": "Number 3 of 6. One cell's values scatter about the glass's.", "atoms_in_the_cell": {"Al": 5, "Hf": 29, "N": 15, "O": 49, "Zr": 3}, "structure": {"method": "A learned potential's quench, last relaxed in r²SCAN+rVV10 by our DFT code.", "cubic_cell_side_angstrom": 10.742, "positions_angstrom": {"Al": [[6.05, 7.08, 0.12], [7.86, 9.59, 9.82], [6.15, 2.83, 2.03], [3.54, 7.36, 6.23], [9.54, 2.66, 2.33]], "Hf": [[1.84, 4.27, 6.08], [4.22, 9.69, 2.12], [8.31, 5.41, 2.17], [2.55, 9.69, 9.24], [6.26, 7.86, 4.38], [4.28, 2.03, 6.82], [6.58, 4.2, 9.87], [3.22, 6.79, 0.82], [2.84, 1.99, 3.87], [10.23, 1.85, 5.69], [1.66, 7.14, 3.56], [9.63, 4.2, 8.17], [6.95, 0.1, 4.84], [6.4, 5.67, 7.01], [7.51, 0.38, 1.69], [1.34, 0.39, 1.35], [8.72, 6.87, 9.79], [4.74, 1.11, 10.22], [7.42, 3.2, 4.72], [1.56, 2.12, 8.86], [2.25, 10.13, 6.23], [9.86, 9.83, 7.43], [0.39, 5.16, 0.34], [5.66, 8.93, 7.89], [9.29, 6.51, 5.22], [0.67, 7.1, 7.71], [9.41, 8.57, 2.29], [4.47, 4.83, 4.07], [3.4, 3.56, 1.05]], "N": [[7.31, 5.75, 0.35], [7.94, 2.42, 1.35], [4.69, 6.75, 4.86], [1.07, 9.16, 7.86], [2.79, 0.71, 7.85], [8.08, 3.04, 9.1], [10.5, 6.01, 9.21], [2.45, 4.93, 10.53], [3.59, 3.42, 5.36], [9.99, 4.33, 1.82], [0.03, 3.33, 9.77], [5.32, 3.05, 0.36], [6.29, 1.69, 6.0], [7.93, 5.59, 8.31], [2.43, 6.12, 7.14]], "O": [[3.93, 5.31, 2.12], [9.21, 2.23, 4.0], [0.38, 9.48, 1.94], [1.37, 6.42, 1.66], [1.02, 0.41, 10.04], [2.73, 0.1, 2.97], [10.41, 7.41, 3.81], [0.45, 2.99, 7.15], [0.38, 0.06, 5.88], [7.43, 7.0, 5.83], [8.37, 10.1, 3.32], [5.02, 6.97, 7.64], [5.71, 9.64, 3.48], [10.59, 5.46, 6.41], [2.2, 8.25, 5.24], [4.72, 9.95, 9.28], [2.64, 7.71, 9.78], [6.08, 4.44, 5.49], [6.2, 9.27, 5.89], [8.64, 3.04, 6.49], [8.11, 9.23, 0.86], [7.37, 10.09, 8.1], [6.55, 4.31, 2.98], [9.63, 0.94, 8.35], [10.22, 1.27, 1.45], [9.55, 6.87, 1.02], [7.87, 7.22, 3.21], [6.79, 8.09, 9.58], [3.73, 8.95, 7.13], [5.32, 4.37, 8.24], [3.56, 0.73, 5.35], [3.03, 2.17, 10.27], [2.85, 3.51, 7.88], [8.66, 4.86, 4.32], [4.81, 6.04, 10.24], [8.62, 0.32, 6.03], [5.56, 1.69, 8.5], [7.68, 0.52, 10.31], [9.83, 7.95, 6.61], [5.54, 0.35, 1.22], [5.05, 8.02, 1.17], [9.32, 8.77, 9.2], [3.13, 10.36, 0.44], [4.4, 2.87, 2.87], [2.24, 5.43, 4.36], [1.97, 2.37, 1.98], [1.09, 2.65, 4.7], [2.99, 8.13, 2.47], [6.66, 1.58, 3.37]], "Zr": [[3.52, 5.36, 8.78], [9.35, 1.9, 10.31], [7.53, 1.46, 7.73]]}}, "density": {"method": "The volume that VASP's r²SCAN+rVV10 gave after the learned potential's quench.", "known_error": "It was 4% from the measured density (root mean square) in 45 oxide glasses and dense films.", "g_per_cm3": 8.81}, "thermal_conductivity": {"method": "Calculated by the harmonic theory of Allen and Feldman, in r²SCAN+rVV10 without spin, by our plane-wave PAW DFT code. That relaxed the cell's atoms again at its volume, to 0.003 eV/Å, and found its force constants by perturbation theory, at 500 eV and Γ. They were interpolated to 4×4×4 wavevectors, with the long-ranged forces of the Born charges. A mode's diffusivity sums its couplings to the others by the heat flux, and we gave that sum's delta function a Gaussian's standard deviation of 1.2 meV, which is four spacings of the lower half of the modes. The modes have Bose–Einstein statistics, and the structure is frozen at every temperature. Anharmonicity, the long free paths of sound waves, any electrons' heat and a film's interfaces are left out.", "known_error": "It usually reads low, and it failed its check on films. For about 55 bulk oxide glasses at room temperature, it gave a median 0.8 of the measured value, and 0.65 to 1.1 for eight in ten. About a quarter of those were measured as diffusivities, which we multiplied by our own heat capacities. For 19 oxide and nitride films the median was 0.8 too, but that range was 0.5 to 1.6, and it predicted the changes between one laboratory's films no better than assuming none. In–Zn and In–Ga–Zn oxides read 0.45 to 0.75, and no oxide of Hf or Zr could be checked. Other temperatures are nearly unchecked, and the cold values can be much lower still, as Si₃N₄'s was at 100 K.", "cautions": ["Some of these results are doubtful; see the notes after them."], "at_300_k_w_per_m_k": 0.864, "along_x_y_and_z_at_300_k_w_per_m_k": [0.822, 0.835, 0.934], "by_temperature_w_per_m_k": {"100 K": 0.411, "150 K": 0.574, "200 K": 0.701, "250 K": 0.795, "300 K": 0.864, "400 K": 0.951, "500 K": 1.0, "600 K": 1.03}, "notes_on_the_results": {"cautions": ["In this cell, the Bragg reflections are near or over our limit for a glass, so there may be some crystalline order."]}}, "dielectric_response": {"method": "Perturbation theory in r²SCAN+rVV10 by our DFT code, on a shifted 2×2×2 mesh, with the ions' part from the harmonic modes at Γ. One soft mode can dominate that part in a cell.", "known_error": "These weren't themselves checked against measurements. In 356 oxide cells both constants were a median 2% above those of a method in VASP, whose static constant erred by about 25% against measured oxides. That one was 1.6 to 1.8 times too high for five of nine films with much La or Zr, and only 0.4 to 0.6 of the four highest measured constants, those of Nb₂O₅, SrTa₂O₆, LaLuO₃ and a bismuth borate.", "electronic_dielectric_constant": 4.91, "static_dielectric_constant": 21.6, "mean_born_charges_e": {"Al": 2.91, "Hf": 4.95, "N": -3.1, "O": -2.57, "Zr": 4.74}}, "run_times": ["r²SCAN+rVV10 relaxation, perturbation theory with a field and Allen–Feldman sums in our DFT code (101 atoms): 820 s on 16 vCPUs (AMD EPYC)."]}